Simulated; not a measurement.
{"formula": "La3Pt4Zn4", "space_group": "Immm", "property": "plasma frequency and Fermi velocity", "method": {"name": "r²SCAN", "program": "The DFT code and BoltzTraP2 26.3.1", "known_error": "In our tests on 28 metals, its plasma frequencies missed the measured ones by 13% in the median and were mostly too high, most of all in the magnets Fe and FeSn, at 1.7 and 2.6 times the measured."}, "notes": ["BoltzTraP2 interpolated the bands from 1151 irreducible k-points. The sums over the Fermi surface are at 300 K, without spin–orbit coupling. The plasma frequency is Drude's, unscreened. All electrons are taken to have one mean free path λ, which isn't calculated. Correlations that make electrons heavier are left out."], "structure": {"cell": {"a": 4.139, "b": 7.504, "c": 14.458}, "sites": [["La", "2a", 0, 0, 0], ["La", "4j", 0.5, 0, 0.3727], ["Pt", "4h", 0, 0.2034, 0.5], ["Pt", "4i", 0, 0, 0.2183], ["Zn", "8l", 0, 0.3079, 0.326]], "relaxed_in": "r²SCAN", "starting_structure": "a calculated one from the Materials Project"}, "values": {"plasma_frequency_eV": 3.6, "rms_fermi_velocity_1e5_m_per_s": 4.59, "resistivity_times_mean_free_path_1e-16_ohm_m2": 18.4, "lowest_plasma_frequency_eV": 2.75, "highest_plasma_frequency_eV": 4.33, "resistivity_times_mean_free_path_along_best_axis_1e-16_ohm_m2": 13.3, "resistivity_times_mean_free_path_along_worst_axis_1e-16_ohm_m2": 28.3}, "ground_state": {"method": "r²SCAN", "program": "dft", "energy_above_hull_meV_per_atom": 0, "magnetic_order": "none"}, "notes_on_the_results": {"notes": ["The plasma frequency is 4.33 eV along a, 3.56 along b and 2.75 along c, with a root mean square of 3.60.", "The resistivity times λ is 13.3 × 10⁻¹⁶ Ω m² along a, 19.1 along b and 28.3 along c, with a harmonic mean of 18.4."]}, "run_times": {"this_property": ["r²SCAN single point with band energies, 7 runs (11 atoms, 192 k-points): from 16 s (bands at 77 k-points) to 1.8 min (bands at 1,151 k-points) on 16 vCPUs, summing to 4.8 min.", "BoltzTraP2, band interpolation and Boltzmann transport, 4 runs (11 atoms, 7 bands): from 2 s (77 irreducible k-points) to 7 s (1,151 irreducible k-points) on 4 vCPUs (AMD EPYC), summing to 15 s.", "Together these used 77 vCPU-minutes."]}}